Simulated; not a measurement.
{"material": "amorphous As₁₉S₇₃Te₈", "nominal_atomic_percent": {"As": 19.0, "S": 73.0, "Te": 8.0}, "how_its_cells_were_made": "A learned potential (a NEP) cooled 6 melts of about 100 atoms (starting temperature 1200 K) at 0.7 K/ps, under 0.3 GPa, and another, PET-MAD, annealed them. VASP, in r²SCAN+rVV10 without spin, then relaxed each glass's atoms and volume at 0 K. The melts were cooled under a load, which was chosen to bring six trial glasses near their measured densities. So fast a quench leaves more disorder than a real glass has, and the composition may really crystallise or unmix.", "cell": "Number 3 of 6. One cell's values scatter about the glass's.", "atoms_in_the_cell": {"As": 18, "S": 71, "Te": 8}, "structure": {"method": "A learned potential's quench, last relaxed in r²SCAN+rVV10 by our DFT code.", "cubic_cell_side_angstrom": 13.94, "positions_angstrom": {"As": [[6.82, 6.25, 9.94], [11.2, 10.39, 8.76], [0.39, 7.39, 8.81], [13.44, 12.6, 3.64], [12.56, 3.16, 3.12], [6.41, 12.81, 13.27], [13.13, 12.6, 10.82], [6.39, 9.3, 11.62], [3.78, 4.32, 10.74], [9.7, 1.73, 2.73], [1.88, 12.46, 9.18], [5.42, 1.19, 10.99], [7.74, 11.28, 4.52], [9.56, 10.81, 12.52], [11.12, 10.39, 4.44], [0.27, 10.19, 1.52], [10.82, 7.49, 7.42], [9.53, 2.35, 6.3]], "S": [[9.81, 12.93, 13.21], [12.11, 12.19, 5.41], [10.06, 11.5, 2.66], [11.56, 1.27, 3.92], [5.36, 13.28, 5.25], [5.63, 8.95, 2.12], [6.06, 4.19, 10.61], [0.22, 2.32, 13.57], [1.99, 3.74, 1.98], [8.84, 13.77, 8.37], [13.63, 10.48, 11.51], [9.24, 4.55, 6.59], [12.04, 5.96, 13.72], [9.73, 8.67, 9.06], [5.51, 3.91, 0.39], [6.66, 12.1, 6.34], [8.79, 11.41, 10.45], [3.57, 4.58, 8.49], [4.37, 8.72, 12.7], [10.67, 7.44, 13.91], [0.96, 0.11, 4.67], [1.22, 8.34, 6.88], [8.81, 4.75, 12.97], [2.06, 12.95, 6.0], [0.59, 4.3, 10.75], [0.59, 5.32, 1.94], [1.26, 13.41, 11.15], [7.51, 10.06, 13.45], [7.91, 1.56, 7.78], [5.59, 1.03, 13.22], [4.95, 12.87, 10.56], [5.02, 8.32, 4.01], [1.28, 11.89, 0.35], [13.57, 0.84, 0.93], [9.92, 5.36, 11.39], [2.15, 2.98, 0.08], [1.78, 3.46, 5.14], [6.01, 12.66, 1.58], [2.0, 8.76, 1.23], [9.16, 7.95, 2.87], [10.67, 3.79, 2.07], [12.38, 6.19, 8.47], [13.46, 7.02, 12.46], [4.0, 10.19, 8.54], [12.02, 9.46, 10.68], [12.23, 9.21, 7.04], [2.47, 10.38, 9.93], [10.75, 2.08, 12.78], [6.64, 8.52, 5.28], [13.61, 12.26, 8.6], [7.39, 7.3, 11.83], [3.35, 2.09, 10.96], [9.36, 10.37, 5.85], [3.63, 12.18, 4.87], [8.84, 5.18, 9.64], [4.48, 11.98, 12.36], [6.06, 3.01, 2.14], [7.36, 6.68, 5.76], [1.06, 5.78, 12.13], [13.48, 12.96, 13.89], [4.33, 6.76, 13.07], [8.8, 2.65, 13.08], [3.64, 2.55, 5.22], [10.91, 8.27, 1.88], [12.29, 4.37, 5.13], [0.76, 10.72, 3.69], [8.23, 2.16, 4.42], [9.07, 12.97, 3.68], [11.65, 6.15, 4.49], [10.78, 1.52, 10.81], [1.92, 5.42, 5.68]], "Te": [[3.49, 8.03, 7.53], [1.18, 4.83, 8.24], [4.25, 1.66, 3.06], [8.87, 13.84, 10.91], [1.52, 7.21, 3.09], [4.3, 10.98, 1.69], [9.14, 5.7, 4.23], [5.22, 6.16, 1.38]]}}, "density": {"method": "The volume that VASP's r²SCAN+rVV10 gave after the learned potential's quench.", "known_error": "It was about 4% under the measured density in 32 chalcogenide glasses and films.", "g_per_cm3": 2.85}, "thermal_conductivity": {"method": "Calculated by the harmonic theory of Allen and Feldman, in r²SCAN+rVV10 without spin, by our plane-wave PAW DFT code. That relaxed the cell's atoms again at its volume, to 0.003 eV/Å, and found its force constants by perturbation theory, at 300 eV and Γ. They were interpolated to 4×4×4 wavevectors, with the long-ranged forces of the Born charges. A mode's diffusivity sums its couplings to the others by the heat flux, and we gave that sum's delta function a Gaussian's standard deviation of 0.58 meV, which is four spacings of the lower half of the modes. The modes have Bose–Einstein statistics, and the structure is frozen at every temperature. Anharmonicity, the long free paths of sound waves, any electrons' heat and a film's interfaces are left out.", "known_error": "It usually reads low, and it failed its check on changes. For about 35 chalcogenide glasses and films at room temperature, it gave a median of about 0.75 of the measured value, and 0.6 to 1.15 for eight in ten. Most bulk selenides read about 0.7, as did Ge₂Sb₂Te₅, the best-measured film, while one laboratory's films and two Te-rich glasses mostly read high. It followed the changes among bulk Ge–Ga–Se glasses, but among like tellurides it did worse than assuming none. Other temperatures are unchecked, and many such glasses soften or crystallise below 600 K.", "at_300_k_w_per_m_k": 0.172, "along_x_y_and_z_at_300_k_w_per_m_k": [0.156, 0.222, 0.139], "by_temperature_w_per_m_k": {"100 K": 0.148, "150 K": 0.161, "200 K": 0.167, "250 K": 0.17, "300 K": 0.172, "400 K": 0.174, "500 K": 0.175, "600 K": 0.176}}, "dielectric_response": {"method": "Perturbation theory in r²SCAN+rVV10 by our DFT code, on one shifted k-point, with the ions' part from the harmonic modes at Γ. One soft mode can dominate that part in a cell.", "known_error": "These weren't checked against measurements, and defect levels in a quenched cell's gap can inflate them. In 99 chalcogenide cells the electronic constant was a median 6% above that of a method in VASP, and the static one 9%.", "electronic_dielectric_constant": 6.36, "static_dielectric_constant": 8.93, "mean_born_charges_e": {"As": 1.91, "S": -0.67, "Te": 1.67}}, "run_times": ["r²SCAN+rVV10 relaxation, perturbation theory with a field and Allen–Feldman sums in our DFT code (97 atoms): 625 s on 16 vCPUs (AMD EPYC)."]}